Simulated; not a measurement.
{"formula": "SrNb2V2O11", "space_group": "Cm", "property": "phonon spectrum", "method": {"name": "harmonic phonons by finite displacements in r²SCAN", "program": "Our DFT code for the forces and phonopy 4.13 for the dynamical matrices, with our own scripts for the force constants, their interpolation and the sums", "known_error": "In our tests of r²SCAN, 11 of 136 crystals with a measured structure had an imaginary mode, and in 7 crystals whose lowest mode was at 20i to 73i cm⁻¹, VASP's lay within 9 cm⁻¹ of it. Those tests had phonopy's usual interpolation, and not this one, which hasn't been tested against measurement. It's least sure for the softest sound waves, which it can make too stiff or too soft, above all in layers, chains or molecules."}, "notes": ["The force constants are from frozen waves at 6 distinct wavevectors, on a superlattice that is at least 11 Å across.", "The LO–TO splitting is from Born charges and ε∞ found by perturbation theory in our DFT code with r²SCAN.", "The optical frequencies at Γ are without the shift of the longitudinal modes.", "The zone's boundary is listed only where a wave doubles the cell.", "A negative frequency is an imaginary one.", "Wavevectors q are in the reciprocal axes of the conventional cell.", "The remaining notes are on the crystal's structure and ground state.", "In our tests on thirteen oxides of pentavalent V, the gap in r²SCAN was from 13% narrower than the measured one to 30% wider, and more often wider."], "caution": "Some of these results are doubtful; see the notes after them.", "values": {"has_imaginary_modes": true, "most_imaginary_frequency_cm-1": -41, "most_imaginary_at": "Γ", "highest_frequency_cm-1": 1013, "optical_frequencies_at_gamma_cm-1": [-41, 46, 71, 74, 85, 120, 123, 125, 142, 148, 149, 160, 175, 192, 203, 217, 224, 246, 257, 263, 300, 324, 329, 346, 346, 364, 382, 382, 410, 412, 415, 422, 432, 455, 537, 547, 700, 703, 713, 716, 803, 939, 963, 971, 1011], "highest_longitudinal_frequency_at_gamma_cm-1": 1013, "frequencies_at_zone_boundary_cm-1": {"q = (1, 0, 1/2)": [-40, 47, 59, 63, 89, 113, 117, 125, 135, 139, 145, 166, 173, 181, 192, 199, 221, 221, 244, 264, 272, 273, 278, 286, 292, 308, 315, 325, 348, 369, 387, 398, 406, 408, 417, 427, 436, 548, 669, 712, 713, 714, 850, 866, 949, 954, 991, 1003], "q = (0, 0, 1/2)": [11, 42, 43, 45, 68, 75, 75, 86, 121, 127, 128, 137, 139, 146, 156, 159, 177, 215, 221, 239, 247, 255, 268, 309, 322, 336, 349, 349, 376, 382, 410, 412, 415, 420, 422, 440, 456, 537, 547, 700, 704, 712, 717, 930, 939, 968, 998, 1013], "q = (1, 0, 0)": [13, 32, 46, 68, 105, 110, 116, 124, 128, 147, 147, 162, 172, 184, 187, 201, 216, 224, 236, 265, 271, 274, 283, 286, 295, 308, 316, 326, 348, 358, 396, 401, 406, 410, 416, 423, 439, 547, 663, 711, 714, 714, 845, 868, 947, 959, 987, 1007], "q = (1/2, 1/2, 1/2)": [44, 50, 54, 81, 93, 116, 125, 134, 139, 142, 160, 168, 177, 181, 204, 212, 214, 223, 232, 254, 266, 270, 282, 286, 291, 305, 308, 322, 349, 362, 392, 394, 409, 411, 415, 428, 435, 553, 664, 708, 714, 717, 846, 872, 951, 957, 987, 1004], "q = (1/2, 1/2, 0)": [46, 51, 67, 76, 84, 104, 116, 137, 139, 148, 159, 168, 184, 188, 198, 209, 218, 224, 229, 256, 266, 271, 280, 290, 290, 306, 306, 322, 340, 368, 392, 396, 402, 416, 420, 427, 429, 554, 670, 709, 714, 716, 849, 869, 949, 957, 991, 1000]}, "dispersion_cm-1": {"(ζ, 0, 0)": {"ζ = 0": [-41, 0, 0, 0, 46, 71, 84, 102, 123, 123, 125, 142, 148, 160, 175, 192, 203, 212, 222, 238, 257, 263, 283, 315, 324, 344, 346, 353, 372, 382, 385, 411, 412, 415, 422, 432, 456, 537, 632, 700, 711, 713, 787, 916, 953, 970, 978, 1011], "ζ = 1/2*": [-27, 46, 49, 60, 78, 99, 99, 120, 122, 134, 141, 152, 160, 172, 192, 197, 205, 219, 222, 235, 254, 255, 277, 302, 319, 330, 339, 349, 366, 368, 384, 403, 406, 413, 422, 429, 443, 543, 657, 706, 711, 712, 807, 895, 950, 963, 986, 1009], "ζ = 1": [13, 32, 46, 68, 105, 110, 116, 124, 128, 147, 147, 162, 172, 184, 187, 201, 216, 224, 236, 265, 271, 274, 283, 286, 295, 308, 316, 326, 348, 358, 396, 401, 406, 410, 416, 423, 439, 547, 663, 711, 714, 714, 845, 868, 947, 959, 987, 1007]}, "(0, ζ, 0)": {"ζ = 0": [-41, 0, 0, 0, 50, 74, 85, 99, 120, 125, 128, 146, 149, 160, 175, 192, 202, 217, 224, 243, 246, 263, 300, 315, 329, 334, 346, 347, 364, 382, 382, 410, 415, 416, 423, 432, 455, 547, 629, 703, 709, 716, 803, 939, 943, 963, 971, 1011], "ζ = 1/2*": [48, 52, 82, 102, 108, 110, 122, 130, 142, 154, 172, 179, 187, 193, 198, 200, 209, 219, 225, 243, 253, 268, 275, 282, 297, 305, 328, 335, 350, 358, 379, 393, 402, 410, 419, 426, 441, 547, 676, 691, 719, 725, 847, 874, 951, 958, 988, 997], "ζ = 1": [13, 32, 46, 68, 105, 110, 116, 124, 128, 147, 147, 162, 172, 184, 187, 201, 216, 224, 236, 265, 271, 274, 283, 286, 295, 308, 316, 326, 348, 358, 396, 401, 406, 410, 416, 423, 439, 547, 663, 711, 714, 714, 845, 868, 947, 959, 987, 1007]}, "(0, 0, ζ)": {"ζ = 0": [-41, 0, 0, 0, 46, 71, 74, 85, 123, 125, 127, 142, 148, 149, 175, 179, 192, 203, 217, 224, 249, 257, 275, 311, 324, 329, 346, 346, 376, 382, 410, 412, 414, 418, 422, 444, 455, 537, 547, 700, 704, 713, 717, 930, 939, 969, 998, 1013], "ζ = 1/4*": [-29, 27, 30, 46, 46, 73, 73, 86, 121, 126, 127, 139, 146, 147, 166, 169, 183, 210, 220, 232, 249, 256, 272, 310, 323, 333, 348, 348, 376, 382, 410, 412, 414, 419, 422, 442, 456, 537, 547, 700, 704, 712, 717, 930, 939, 968, 998, 1013], "ζ = 1/2": [11, 42, 43, 45, 68, 75, 75, 86, 121, 127, 128, 137, 139, 146, 156, 159, 177, 215, 221, 239, 247, 255, 268, 309, 322, 336, 349, 349, 376, 382, 410, 412, 415, 420, 422, 440, 456, 537, 547, 700, 704, 712, 717, 930, 939, 968, 998, 1013]}}, "density_of_states": {"bin_width_cm-1": 100, "percent_of_modes": [11, 21, 18, 16, 11, 2, 3, 6, 3, 7, 2], "percent_imaginary": 0.4}, "mean_frequency_cm-1": null, "zero_point_energy_meV_per_atom": null, "vibrational_entropy_J_per_K_mol_atoms": null, "isochoric_heat_capacity_J_per_K_mol_atoms": null}, "structure": {"cell": {"a": 9.526, "b": 5.552, "c": 9.504, "beta": 109.22}, "sites": [["Sr", "2a", 0, 0, 0], ["Nb", "2a", 0.0863, 0, 0.3896], ["Nb", "2a", 0.8271, 0, 0.6116], ["V", "2a", 0.3659, 0, 0.185], ["V", "2a", 0.5735, 0, 0.8157], ["O", "2a", 0.2326, 0, 0.2714], ["O", "2a", 0.2718, 0, 1.0063], ["O", "2a", 0.5986, 0, -0.0057], ["O", "2a", 0.7466, 0, 0.7896], ["O", "2a", 0.9269, 0, 0.4687], ["O", "4b", 0.192, 0.2505, 0.5164], ["O", "4b", 0.4745, 0.2593, 0.2262], ["O", "4b", 0.4743, 0.2592, 0.7445]], "relaxed_in": "r²SCAN", "starting_structure": "a calculated one from the Open Quantum Materials Database"}, "ground_state": {"method": "r²SCAN", "program": "our DFT code", "energy_above_hull_meV_per_atom": 0, "magnetic_order": "none"}, "notes_on_the_results": {"notes": ["For the interpolation, each force constant, apart from the dipoles' part, which is summed by Ewald's method, is shared among its pair's periodic images, with weights that fall as the seventh power of their distance, and the shares are then adjusted to meet Born and Huang's conditions of rotational invariance and zero stress. That leaves the modes at the superlattice's own wavevectors as they were calculated.", "There are imaginary modes at 2 of the 6 wavevectors that were calculated. The lowest calculated mode is 41i cm⁻¹ at Γ. It has 50% of its kinetic energy on O and 42% on Sr, and moves the atoms mostly along b. O moves furthest. So the crystal would distort at 0 K, unless zero-point motion prevents it. Heat can make such a structure stable, which harmonic phonons can't show.", "The sums over the modes don't count as values, since they need every mode to be real. With every imaginary mode, which is 0.4% of all, taken as a real one of the same size, the sums over the zone give a mean frequency of 371 cm⁻¹, a zero-point energy of 69.1 meV per atom, and at 298 K an entropy of 21.6 and a heat capacity of 18.8 J/(K·mol of atoms). The lowest gap in the spectrum runs from 456 to 537 cm⁻¹.", "The dispersion's lines are in the reciprocal axes of the conventional cell, and run from Γ up to the wave that doubles the primitive cell. A point with * is interpolated, which is least sure for the lowest branches, and can make a real mode imaginary, or an imaginary one real. At ζ = 0 the longitudinal modes have their shift for that direction."]}, "run_times": {"this_property": ["Our DFT code, r²SCAN single point (16 atoms, 120 k-points): 32 s on 4 vCPUs (AMD EPYC).", "Our DFT code, r²SCAN single point, 241 runs: from 12 s (16 atoms, 120 k-points) to 52 s (32 atoms, 60 k-points) on 16 vCPUs (AMD EPYC), summing to 1.7 h.", "Our DFT code, r²SCAN DFPT permittivity and Born charges with their ground state (16 atoms, 64 k-points, further k-points of its own for the field's response): 21 s on 16 vCPUs (AMD EPYC).", "phonopy, phonon spectrum and thermal properties from given force constants (16 atoms): 6 s on 4 vCPUs (AMD EPYC).", "phonopy, phonon spectrum and thermal properties from given force constants (16 atoms): 45 s on 1 vCPU (Intel Xeon).", "phonopy, phonon density of states from given force constants (16 atoms): 14 s on 1 vCPU (Intel Xeon).", "phonopy, phonon dispersion from given force constants (16 atoms): 1 s on 1 vCPU (Intel Xeon).", "Together these used 27 vCPU-hours."]}}